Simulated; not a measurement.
{"formula": "TbCu3Fe4O12", "space_group": "Im-3", "property": "orbital make-up of the electronic states", "method": {"name": "r²SCAN+U (U = 3 eV on Cu and 2.5 eV on Fe), with Löwdin's projections of the states", "program": "our DFT code", "known_error": "In our tests on eleven compounds of Cr to Ni, VASP's U, which acts on other orbitals than our DFT code's, gave the d states 1 to 9 points more of the valence edge, in one made the lowest empty state another band's, and moved the d states' centre up by up to 0.4 eV and the anion's p down by up to 0.6 in the five where those were compared, while another choice of orbitals often changes a share by 10 to 60% of itself."}, "notes": ["Our DFT code projects the states on free atoms' orbitals, made orthogonal by Löwdin's method, and our own script averages over energy, so counts and shares are approximate.", "A shell's centre is the mean energy of the middle 80% of its filled states, over all its element's atoms, and its marks are the means around their 10% and 90% points. Its count includes its share of the bonds, so a formally empty shell has one too.", "What a shell has below the lowest energy that is counted, as in the 2s bands of N, O and F, is left out, so its count can be short.", "Energies are from the valence-band top, and states are counted down to −12 eV. A shell may have gaps between its marks, so its centre is a mean and needn't be a level. Weight in a distant band can pull a mark far out, and the centre too.", "The U lowers the filled states of the shell that it acts on and raises the empty ones, so these figures depend on its size.", "The shares of the highest filled and the lowest empty state are means over any states that are degenerate with them. Those within 0.3 eV can differ, since a flatter band nearby can outweigh that state.", "The rest of the states lies in shells that aren't named, such as most elements' outer s, or in no orbital, as between the atoms. Most metals' empty p shells aren't projected on, so their neighbours' counts and shares take in part of that weight.", "The d shell of Tb is wide enough to take in part of the neighbours' states, so its weight in the filled states can be too high.", "The remaining notes are on the crystal's structure and ground state.", "The measured crystal that matches it was made under high pressure, and may be only metastable at normal pressure.", "Tb is calculated as trivalent, with its 4f electrons held in the core, so their moment and levels are left out. Its PAW file is pslibrary's, regenerated with an added f projector that was set by agreement with VASP.", "Tb's filled 4f level can really lie above the anions' bands, and narrow the gap greatly.", "In our tests on oxides, the gap in r²SCAN with a U missed measured ones by 0.5 eV on average, and was about as often too wide as too narrow.", "r²SCAN+U can choose the wrong magnetic order, or give one to a crystal that really has none."], "caution": "The crystal's structure or ground state is in some doubt; see the notes after the results.", "structure": {"cell": {"a": 7.369}, "sites": [["Tb", "2a", 0, 0, 0], ["Cu", "6b", 0, 0.5, 0.5], ["Fe", "8c", 0.25, 0.25, 0.25], ["O", "24g", 0, 0.1653, 0.3078]], "relaxed_in": "r²SCAN+U (U = 3 eV on Cu and 2.5 eV on Fe)", "starting_structure": "a measured one from the Crystallography Open Database"}, "values": {"filled_shells": {"Tb 5d": {"electrons_per_atom": 1.2, "centre_eV": -3.2, "lower_mark_eV": -6.3, "upper_mark_eV": -1.0}, "Cu 3d": {"electrons_per_atom": 9.1, "centre_eV": -3.94, "lower_mark_eV": -5.7, "upper_mark_eV": -2.0}, "Fe 3d": {"electrons_per_atom": 5.6, "centre_eV": -5.51, "lower_mark_eV": -6.9, "upper_mark_eV": -1.5}, "O 2p": {"electrons_per_atom": 5.0, "centre_eV": -3.02, "lower_mark_eV": -6.1, "upper_mark_eV": -0.7}}, "shares_within_0.3_eV_of_the_valence_band_top_percent": {"O 2p": 73, "Fe 3d": 19, "Cu 3d": 4, "the rest": 3}, "shares_within_0.3_eV_of_the_conduction_band_bottom_percent": {"O 2p": 52, "Cu 3d": 33, "Fe 3d": 9, "Tb 5d": 1, "the rest": 4}, "shares_of_the_highest_filled_state_percent": {"O 2p": 72, "Fe 3d": 20, "Cu 3d": 5, "the rest": 3}, "shares_of_the_lowest_empty_state_percent": {"O 2p": 50, "Cu 3d": 35, "Fe 3d": 11, "the rest": 4}}, "ground_state": {"method": "r²SCAN+U", "program": "our DFT code", "energy_above_hull_meV_per_atom": 41, "magnetic_order_without_4f_moments": "antiferromagnetic"}, "notes_on_the_results": {"notes": ["The remaining notes are on the crystal's structure and ground state.", "The electrons with a U may settle in several states, and this is the lowest that a search found in this cell."]}, "run_times": {"this_property": ["Our DFT code, r²SCAN+U single point with density of states (40 atoms, 4×4×4 k-mesh, 8×8×8 k-mesh for the density of states, spin-polarised): 59 s on 16 vCPUs (AMD EPYC)."]}}